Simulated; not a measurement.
{"formula": "LuBiO3", "space_group": "C2/c", "property": "point defect", "of": {"defect": "Zr on Lu's site", "site": ["Lu", "4c", 0.25, 0.25, 0]}, "method": {"name": "r²SCAN supercell at one k-point, searched from several starting structures in PBEsol, corrected for its size, and set against HSE06's band edges", "program": "VASP 6.6.1, with our DFT code for the band edges and the permittivity, and pydefect 0.10.1 for the correction"}, "notes": ["Where Zr has a partly filled d or f shell, its levels are less sure, since r²SCAN misplaces such a shell.", "The remaining notes are on the crystal's structure and ground state.", "With spin–orbit coupling a gap in r²SCAN is usually too narrow, so it needn't be nearer the real one than the gap without."], "caution": "Some of these results are doubtful; see the notes after them.", "values": {"host_band_gap_eV": 4.1, "stable_charges": [1, 0, -1], "transition_levels": [{"charges": "+1/0", "above_valence_band_eV": 3.26, "below_conduction_band_eV": 0.84, "kind": "electron localised at the defect"}, {"charges": "0/-1", "above_valence_band_eV": null, "below_conduction_band_eV": null}], "formation_energy_with_fermi_level_at_valence_band_top_eV": {"+1": -2.24, "0": 1.02, "-1": 4.56}, "formation_energy_with_fermi_level_in_mid_gap_eV": -0.19, "growth_for_these_energies": {"favours_the_defect": "most", "chemical_potentials_from_elements_at_0_K_eV": {"Zr": -7.06, "Lu": -6.44}, "in_equilibrium_with": ["the phases into which the crystal would decompose, in its place", "elemental Bi", "solid Bi₂O₃ from the Materials Project", "solid Lu₂O₃ from the Materials Project", "solid Lu₄Zr₃O₁₂ from the Materials Project"]}, "unpaired_electrons": {"+1": 0, "0": 1, "-1": 0}, "capture_of_a_carrier": {"charge_before": 0, "captures": "hole", "zero_phonon_line_eV": 3.26, "relaxation_energy_eV": 1.54, "mean_phonon_energy_meV": 28, "huang_rhys_factor": 55.3, "classical_barrier_to_nonradiative_capture_eV": 0.48, "emission_peak_if_radiative_eV": 1.73, "emission_width_at_300_K_eV": 0.69}}, "structure": {"cell": {"a": 10.25, "b": 6.096, "c": 10.459, "beta": 108.45}, "sites": [["Lu", "4c", 0.25, 0.25, 0], ["Lu", "4e", 0, 0.2497, 0.25], ["Bi", "8f", 0.1362, 0.1689, 0.6347], ["O", "8f", 0.0774, 0.1713, 0.0792], ["O", "8f", 0.1489, 0.0356, 0.8274], ["O", "8f", 0.1673, 0.4593, 0.368]], "relaxed_in": "r²SCAN", "starting_structure": "a calculated one from the Alexandria database"}, "ground_state": {"method": "r²SCAN", "program": "our DFT code", "energy_above_hull_meV_per_atom": 31, "magnetic_order": "none"}, "notes_on_the_results": {"notes": ["Charges from +1 to −1 were calculated, in a supercell of 60 atoms whose images lie 10.3 Å apart. There, at one mean-value k-point, away from Γ, VASP relaxed 13 defect structures with PBEsol, and then, with r²SCAN, the best at each charge that the defect held. A relaxation stops, often at its first step in the second functional, once it is predicted to gain under 4 meV more in the first or 8 meV in the second, and that gain is counted. One that runs out of steps may have up to 50 meV left. The size correction (after Kumagai and Oba) uses a static permittivity of 14 to 41 by axis. Of two sites it is on the one that is lowest at a charge of +1, by 0.04 eV in PBEsol. Its other charges were started only there, and on another site its levels may differ.", "Aligned by the mean electrostatic potential, HSE06's valence-band top lies 0.59 eV below r²SCAN's, and its conduction-band bottom 0.20 eV above r²SCAN's, whose gap is 3.32 eV with the supercell's settings. These values leave out spin–orbit coupling, which narrows the ground state's gap by 0.31 eV. Unless it is said below, a deep level stays put while those edges move, so its depth changes by that edge's shift.", "At the level (+1/0) the electron is localised on a single Bi (one with 4 O neighbours). Its energy is taken from the orbital that it fills, in the distorted cell with that orbital empty, since r²SCAN would spread it out, and moves with the conduction-band bottom from r²SCAN to HSE06. The level (0/−1) isn't settled, since if the localised electron comes out too deep, it comes out too near the conduction band. The crossing (+1/−1) doesn't depend on that, and lies 3.40 eV above the valence-band top.", "At a charge of +1, it has 6 O at 2.11 to 2.14 Å, where Lu had 6 O at 2.20 to 2.24 Å. At a charge of −1, it has 6 O at 2.02 to 2.27 Å, where Lu had 6 O at 2.20 to 2.24 Å, and one O atom has moved 1.1 Å off its site. At a charge of 0 the defect has the localised electron. 60% of its orbital is on one Bi, with 7% on one O nearby. The Bi's 4 bonds to O, of 2.17 to 2.50 Å, change by between −0.08 and +0.85 Å. The Bi moves 0.51 Å relative to those neighbours.", "These energies put the crystal 31 meV per atom above its competing phases of other formulas, so it is taken as level with them, which narrows the chemical potentials' range or fixes them.", "At a charge of 0 the defect can capture a hole from the valence-band top, which frees 3.26 eV. The atoms then move, by 6.9 amu^½ Å in mass-weighted distance, and give 1.54 eV to phonons, so the emission peaks at 1.73 eV. Of that relaxation, 0.28 eV is the correction for the cell's size, mostly for the ions' polarisation beyond it. The motion and its forces are only those within the cell. By the forces that set off that motion, the phonons' mean energy is 28 meV, and so the Huang–Rhys factor is 55. That makes the band 0.49 eV wide at half its height in the cold, and 0.69 eV at 300 K. The two states' parabolas cross 0.48 eV up, which is the classical barrier to capture without light. Any error in HSE06's gap passes into these energies. Stiff modes rule the phonons' mean energy, so the Huang–Rhys factor is a lower bound. This isn't the light of a transition within Zr's own d or f shells, which wasn't calculated. The hole is taken from its band's edge, though by this method it first traps itself in this crystal, by 0.51 eV, which would lower the zero-phonon line by as much. In our tests in GaN, this method's emission peaks were 0.15 to 0.9 eV too low.", "By this method an electron also traps itself in the perfect crystal, by 0.43 eV, so no more than the rest of its depth binds it to the defect.", "These numbers aren't settled, and are only for information. Counted from the valence-band top, the runs put the level (0/−1) at 3.54 eV.", "O₂ is taken as no richer than at 1000 K and 1 bar, and all else is at 0 K. With the Fermi level less than 2.24 eV above the valence-band top its energy is below zero, so it would form until it had pushed the Fermi level back.", "The charge 0 is stable by only 0.14 eV, which is within this method's error, so it may not be stable at all. Each charge's spin was chosen at a k-point that splits degenerate levels, and in PBEsol unless another came close there, so a higher one may be the true one. Only the nearest neighbours are listed, so longer bonds may be left out. In such a compound of Bi, HSE06's gap may be too wide as well as too narrow, and the levels' depths err with it. The edges' error also passes into the formation energies of charged states, and of those with a shallow or localised carrier.", "The remaining notes are on the crystal's structure and ground state.", "The crystal's relaxation began in space group Cc with 20 atoms in the primitive cell, and ended within 0.03 Å of the higher symmetry of space group C2/c.", "Without spin–orbit coupling, a wide gap in r²SCAN of an oxide of Bi is typically within about 10% of the measured edge of absorption."], "on_the_method": {"known_error": "Twenty donors' levels were 0.15 eV from measured ones on average, but the seven deeper than 0.1 eV were 0.4 off and the worst 1.4; formation energies were 0.5 eV off for Schottky and Frenkel pairs, nearly all in halides, and a like calculation of neutral oxygen vacancies was 0.8 eV off."}}, "run_times": {"this_property": ["Our DFT code, r²SCAN single point (20 atoms, 32 k-points): 19 s on 4 vCPUs (Intel Xeon).", "Our DFT code, r²SCAN single point (20 atoms, 120 k-points): 14 s on 16 vCPUs (AMD EPYC).", "Our DFT code, HSE06 single point with band energies (20 atoms, 18 k-points, bands at 4 k-points): 99 s on 16 vCPUs (AMD EPYC).", "Our DFT code, r²SCAN single point with band energies (20 atoms, 64 k-points, bands at 4 k-points): 33 s on 4 vCPUs (Intel Xeon).", "Our DFT code, r²SCAN DFPT Γ-point phonons, permittivity and Born charges with their ground state (20 atoms, 32 k-points, further k-points of its own for the field's response): 71 s on 16 vCPUs (AMD EPYC).", "Our DFT code, r²SCAN DFPT Γ-point phonons with their ground state (20 atoms, 108 k-points): 2.6 min on 16 vCPUs (AMD EPYC).", "pydefect, finite-size charge corrections, 18 runs: 2 to 3 s each on 4 vCPUs, summing to 38 s.", "Its runs, timed or not, include those on the perfect crystal, and any on an element, but not those behind its hull of competing phases."]}}